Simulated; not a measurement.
{"formula": "Ti3Mn2Cu", "space_group": "P4/mmm", "property": "magnetic moments under pressure", "method": {"name": "r²SCAN, from cells of slightly less and more volume with the shape and atoms relaxed, at 0 K", "program": "dft", "known_error": "In our tests of r²SCAN on three strongly magnetic metals, the net moment's fall with pressure was within 12% of the measured one in two of them, but three times too small in YFe₂, and in 29 crystals whose d ln m/d ln V was 1 or more, another meta-GGA found no magnetic order in half, and typically differed by a factor of two in the rest."}, "notes": ["r²SCAN can give V, Cr or Mn moments that are too large, or that the real metal lacks, and may then make it far too soft. In one test, on ten metals in which a third or more of the atoms were of those elements and had at least 1 μB, three bulk moduli were 24 to 43% below the measured ones, and the rest within 18%.", "The remaining notes are on the crystal's structure and ground state.", "r²SCAN can give a metal moments that are too large, or that the real one lacks, and can choose the wrong order."], "structure": {"cell": {"a": 3.037, "c": 9.39}, "sites": [["Ti", "1a", 0, 0, 0], ["Ti", "2g", 0, 0, 0.3312], ["Mn", "2h", 0.5, 0.5, 0.1648], ["Cu", "1d", 0.5, 0.5, 0.5]], "relaxed_in": "r²SCAN", "starting_structure": "a calculated one from the Open Quantum Materials Database"}, "values": {"log_moment_slope_with_log_volume": 3.26, "hydrostatic_bulk_modulus_GPa": 65.3}, "ground_state": {"method": "r²SCAN", "program": "dft", "energy_above_hull_meV_per_atom": 21, "magnetic_order": "ferrimagnetic"}, "notes_on_the_results": {"notes": ["With 2% less and more volume (steps of 0.02 in ln V), and the shape and atoms relaxed, in the same magnetic order, the pressure changes by +1.27 and −1.34 GPa, which is a bulk modulus of 65.3 GPa. Each 1% of volume changes a by 0.35% and c by 0.31%.", "The integral of the spin density's size, which is 1.48 μB per atom, changes by −7.29% when squeezed and by +5.76% when stretched, so d ln m/d ln V is 3.26. The net moment changes by −0.245 and +0.224 μB per formula unit."]}, "run_times": {"this_property": ["r²SCAN relaxation in a fixed cell, 7 runs (6 atoms, 1,014 k-points, spin-polarised, 3 steps): 12 to 17 s each on 16 vCPUs (AMD EPYC), summing to 1.8 min."]}}